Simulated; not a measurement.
{"material": "amorphous SiO₂/largely crystalline HfO₂ with an oxide layer of 50% Lu and 50% Sc", "family": "dipole layers between amorphous silica and largely crystalline hafnia", "design": {"dopant": "Sc", "codopant": "Lu", "share": 50}, "added_cations_1e14_per_cm2": {"Lu": 3.63, "Sc": 3.63}, "method": "Learned potentials made this structure. NEP89 quenched the two films, and PET-MAD relaxed them, and then, with every mass set to 25 u, melted the middle of the stack at 5000 K, held it at 3200 K for 4.5 ps, cooled it to 1400 K in 9 ps and then to 100 K, and relaxed it. r²SCAN at 500 eV (PAW, Γ point, dipole correction) then relaxed it for up to 12 steps, towards 0.12 eV/Å. Atoms tagged 0 stayed where the potentials put them, and those tagged 2 moved as one body. The undoped stacks' and crystalline oxides' values were calculated beforehand in the DFT code, with the same PAW files. A threshold shift is the vacuum step of a blank, which is the same stack with a layer of HfO₂, less this stack's.", "check_against_measurements": "This method missed its check: for six elements, differences between mean shifts were 0.32 V off, where 0.25 was allowed and predicting no change gives 0.44. That supports a large change's direction, and not its size. The other quantities are unchecked. No measured shift was compared for Lu. Measured with Sc alone, in other stacks: −0.05 V for a whole film of its oxide, with fixed charge taken out (Adachi et al., ECS Transactions 11(4), 157, 2007).", "limits": "There is no silicon channel, gate metal or fixed charge, and the layer was put at the interface by hand. The potentials have no explicit long-range electrostatics. PET-MAD's energies favour large dipoles more than r²SCAN's do, so it probably exaggerates differences between layers. The slab's free faces can set its gap. The melt's height is fixed by an assumed volume for each oxide, which the added thickness mostly repeats.", "note": "This is one small glass. Its step scatters from glass to glass by 0.6 to 1.2 V, depending on the layer, so only the mean of many is a prediction. A state's shares are as the DFT code divides it among the atoms, and another division would give other shares.", "zero_of_the_shifts": "The blank only adds HfO₂ to HfO₂, which should shift nothing, yet its vacuum step lies 0.26 ± 0.05 V from that of the stack with no layer, for an unknown cause. So the zero of these shifts is unsure by about that much, and those from the blank were mostly more negative than the measured ones. This layer's mean shift is negative from the blank and positive from the stack with no layer, so the calculation doesn't show which way it moves a threshold.", "threshold_shift_of_all_cells_V": {"mean": -0.151, "standard_error": 0.079, "cells": 128, "mean_from_the_stack_with_no_layer": 0.113}, "r2SCAN": {"vacuum_step_hafnia_less_silica_eV": -1.71, "slab_gap_eV": 3.722, "highest_filled_state_shares": {"O": 0.93, "Si": 0.0, "Hf": 0.07, "Sc": 0.0, "Lu": 0.0}, "lowest_empty_state_shares": {"O": 0.44, "Si": 0.0, "Hf": 0.53, "Sc": 0.0, "Lu": 0.03}, "threshold_shift_V": 0.62, "largest_force_left_eV_per_angstrom": 0.058, "dopants": {"Lu": {"effective_coordination_number": 5.5, "oxygen_bond_angstrom": 2.234, "share_of_its_oxygens_on_Si": 0.19, "share_of_its_oxygens_on_Hf": 0.81}, "Sc": {"effective_coordination_number": 4.29, "oxygen_bond_angstrom": 2.045, "share_of_its_oxygens_on_Si": 0.71, "share_of_its_oxygens_on_Hf": 0.41}}, "Si_O_Si_bridges": 40, "oxygens_on_one_Si": 16, "O_O_bonds": 0}, "structure_from_the_learned_potentials": {"cell_angstrom": [10.5, 10.5, 29.0], "elements": "O O O Si O O Si Si O O O O O O Si O O Si Si O O O Si O O Si Si Si Si O O O Si Si O O O O O O O O O Si O Si O O O O O O Si Si Si O Si O Si O Si O O Si O Si Si O O O O O O O Hf Hf O O O Hf O O O Hf O Hf Hf O O O O Hf O Hf O O Hf O Hf O Hf O O Hf O Hf O O O O O O Hf O O O O Hf Hf Hf O O O O O Hf O Hf O O O Hf Hf Hf O O Hf O Hf O O O O O Sc O Sc Lu O O O O Lu O O O Lu O Sc Sc O O Lu O", "tags": "01010100010011000111100111110000001010000111001100110011100000001111001121211112211112222111111121111222212212222111221122211112121121122122112111111111111111111111", "positions_angstrom": [[1.491, 1.993, 8.854], [2.412, 4.773, 14.638], [9.067, 2.102, 5.348], [5.91, 7.358, 14.446], [9.126, 8.83, 7.506], [4.831, 10.44, 14.746], [10.117, 4.784, 8.23], [3.852, 3.66, 6.517], [1.049, 8.034, 7.573], [10.301, 5.603, 14.762], [8.272, 7.332, 5.506], [5.706, 0.946, 8.075], [7.559, 2.288, 9.615], [0.213, 10.207, 8.827], [5.2, 6.271, 7.132], [8.322, 10.027, 5.311], [3.523, 3.583, 8.077], [0.665, 0.914, 9.726], [1.354, 6.004, 14.334], [1.437, 5.84, 12.676], [7.393, 8.059, 11.225], [2.605, 4.09, 5.605], [10.39, 8.672, 8.508], [3.396, 2.194, 10.628], [9.357, 6.554, 12.145], [8.893, 2.931, 10.324], [6.368, 9.234, 10.88], [1.105, 8.575, 16.123], [1.323, 4.971, 5.98], [8.034, 4.657, 5.702], [4.728, 7.453, 6.126], [4.507, 6.543, 8.579], [7.152, 0.854, 8.826], [3.943, 8.838, 6.422], [2.672, 7.476, 10.208], [4.949, 4.838, 6.428], [9.717, 4.354, 9.777], [9.481, 3.463, 7.526], [6.614, 1.457, 5.63], [8.233, 0.871, 7.607], [0.058, 4.29, 5.24], [7.202, 10.154, 9.844], [1.951, 2.137, 12.803], [3.904, 7.902, 9.277], [1.112, 4.947, 7.608], [1.286, 8.006, 5.96], [9.934, 1.702, 10.39], [2.116, 4.357, 10.353], [4.82, 10.1, 5.995], [6.773, 6.34, 7.393], [8.568, 3.278, 11.876], [10.338, 7.698, 9.783], [9.26, 3.594, 5.909], [5.319, 1.043, 6.485], [2.636, 3.1, 9.403], [3.296, 2.354, 17.744], [4.81, 9.858, 13.26], [9.29, 6.03, 7.591], [9.034, 8.709, 5.881], [0.013, 8.662, 5.232], [8.076, 6.075, 6.509], [2.578, 8.879, 5.572], [1.52, 6.485, 5.483], [8.101, 0.973, 5.984], [5.023, 8.672, 10.195], [2.684, 1.15, 11.721], [8.221, 7.639, 12.551], [1.568, 0.305, 10.921], [3.565, 8.89, 8.001], [4.25, 2.17, 6.089], [9.004, 0.748, 15.19], [5.13, 6.057, 14.931], [6.937, 5.383, 23.062], [0.995, 9.955, 19.624], [4.225, 5.62, 23.162], [4.378, 6.063, 19.4], [1.457, 3.756, 19.528], [2.87, 0.9, 19.803], [6.3, 5.935, 18.482], [4.342, 1.717, 23.201], [8.249, 0.268, 23.204], [6.188, 2.173, 14.765], [7.545, 4.183, 19.869], [8.345, 6.199, 19.251], [3.234, 5.378, 18.013], [7.007, 7.31, 22.375], [1.443, 3.576, 21.592], [5.304, 7.333, 23.594], [0.023, 3.5, 23.181], [1.886, 8.298, 17.559], [9.585, 5.254, 18.046], [4.683, 1.542, 19.201], [5.083, 3.538, 19.574], [1.104, 5.611, 18.784], [8.334, 1.304, 20.939], [5.079, 3.91, 16.407], [9.6, 9.09, 22.997], [2.437, 6.5, 20.137], [9.911, 4.119, 16.206], [8.128, 3.37, 16.945], [9.597, 9.154, 19.514], [8.066, 8.068, 23.768], [8.352, 6.193, 21.23], [9.215, 5.12, 22.755], [5.732, 1.966, 21.768], [2.938, 9.325, 18.975], [2.756, 2.126, 22.119], [4.936, 5.407, 21.347], [7.129, 6.796, 13.469], [2.371, 5.032, 22.598], [3.02, 0.009, 23.361], [8.524, 9.023, 21.286], [6.427, 3.888, 21.613], [7.291, 10.242, 16.792], [3.236, 9.259, 21.045], [6.016, 0.13, 19.703], [10.298, 6.78, 23.241], [4.215, 8.946, 22.831], [8.402, 1.297, 17.061], [5.702, 4.225, 14.413], [4.672, 3.667, 23.676], [5.533, 0.027, 23.321], [8.06, 3.307, 22.66], [7.962, 8.138, 18.762], [10.326, 7.249, 19.537], [6.479, 3.885, 18.098], [6.608, 8.113, 15.697], [9.427, 1.812, 22.538], [0.173, 2.302, 16.823], [0.248, 0.362, 23.148], [3.557, 0.021, 12.467], [4.739, 1.385, 16.05], [6.869, 0.127, 21.695], [3.027, 3.958, 16.523], [9.488, 0.448, 18.458], [2.918, 7.36, 23.057], [1.729, 0.23, 21.628], [1.647, 7.419, 15.038], [1.335, 6.837, 21.85], [5.84, 8.781, 21.428], [0.447, 1.814, 20.985], [0.137, 5.177, 21.182], [0.877, 8.806, 21.964], [6.147, 1.89, 17.68], [1.098, 6.509, 10.718], [4.455, 7.951, 18.913], [9.225, 4.849, 13.12], [6.119, 9.06, 18.05], [3.075, 2.24, 15.285], [9.984, 3.077, 14.347], [4.591, 4.003, 12.844], [4.257, 10.397, 17.712], [1.005, 1.68, 18.804], [10.002, 8.418, 16.381], [7.674, 4.225, 14.171], [8.69, 8.889, 13.45], [8.085, 2.093, 13.751], [1.181, 4.766, 16.918], [8.429, 9.123, 15.406], [2.728, 4.049, 12.464], [4.897, 8.25, 13.492], [1.422, 10.058, 15.558], [1.043, 1.463, 14.85], [6.062, 10.168, 12.213]]}, "structure_after_r2SCAN": {"cell_angstrom": [10.5, 10.5, 29.0], "elements": "O O O Si O O Si Si O O O O O O Si O O Si Si O O O Si O O Si Si Si Si O O O Si Si O O O O O O O O O Si O Si O O O O O O Si Si Si O Si O Si O Si O O Si O Si Si O O O O O O O Hf Hf O O O Hf O O O Hf O Hf Hf O O O O Hf O Hf O O Hf O Hf O Hf O O Hf O Hf O O O O O O Hf O O O O Hf Hf Hf O O O O O Hf O Hf O O O Hf Hf Hf O O Hf O Hf O O O O O Sc O Sc Lu O O O O Lu O O O Lu O Sc Sc O O Lu O", "tags": "01010100010011000111100111110000001010000111001100110011100000001111001121211112211112222111111121111222212212222111221122211112121121122122112111111111111111111111", "positions_angstrom": [[1.491, 1.993, 8.854], [2.647, 4.766, 14.446], [9.067, 2.102, 5.348], [6.086, 7.295, 14.286], [9.126, 8.83, 7.506], [5.007, 10.369, 14.605], [10.117, 4.784, 8.23], [3.852, 3.66, 6.517], [1.049, 8.034, 7.573], [10.522, 5.6, 14.625], [8.272, 7.332, 5.506], [5.706, 0.946, 8.075], [7.568, 2.279, 9.607], [0.213, 10.209, 8.822], [5.2, 6.271, 7.132], [8.322, 10.027, 5.311], [3.523, 3.583, 8.077], [0.688, 0.9, 9.726], [1.567, 5.986, 14.182], [1.592, 5.812, 12.545], [7.493, 7.943, 11.041], [2.605, 4.09, 5.605], [10.39, 8.672, 8.508], [3.527, 2.097, 10.475], [9.534, 6.488, 11.986], [8.92, 2.914, 10.278], [6.471, 9.146, 10.78], [1.368, 8.55, 15.929], [1.323, 4.971, 5.98], [8.034, 4.657, 5.702], [4.728, 7.453, 6.126], [4.507, 6.543, 8.579], [7.152, 0.854, 8.826], [3.943, 8.838, 6.422], [2.686, 7.511, 10.198], [4.949, 4.838, 6.428], [9.749, 4.333, 9.77], [9.481, 3.463, 7.526], [6.614, 1.457, 5.63], [8.233, 0.871, 7.607], [0.058, 4.29, 5.24], [7.277, 10.11, 9.774], [2.165, 2.124, 12.671], [3.921, 7.905, 9.266], [1.112, 4.947, 7.608], [1.286, 8.006, 5.96], [9.953, 1.679, 10.412], [2.185, 4.296, 10.337], [4.82, 10.1, 5.995], [6.773, 6.34, 7.393], [8.585, 3.294, 11.812], [10.322, 7.702, 9.772], [9.26, 3.594, 5.909], [5.319, 1.043, 6.485], [2.675, 3.055, 9.376], [3.602, 2.284, 17.505], [4.952, 9.775, 13.134], [9.29, 6.03, 7.591], [9.034, 8.709, 5.881], [0.013, 8.662, 5.232], [8.076, 6.075, 6.509], [2.578, 8.879, 5.572], [1.52, 6.485, 5.483], [8.101, 0.973, 5.984], [5.081, 8.643, 10.152], [2.833, 1.095, 11.598], [8.365, 7.554, 12.348], [1.627, 0.284, 10.89], [3.565, 8.89, 8.001], [4.25, 2.17, 6.089], [9.294, 0.688, 14.985], [5.332, 5.998, 14.822], [7.231, 5.315, 22.791], [1.296, 9.882, 19.357], [4.519, 5.552, 22.891], [4.667, 6.003, 19.143], [1.768, 3.687, 19.263], [3.174, 0.827, 19.553], [6.58, 5.885, 18.209], [4.636, 1.649, 22.93], [8.543, 0.2, 22.933], [6.379, 2.136, 14.505], [7.831, 4.127, 19.597], [8.628, 6.133, 18.992], [3.519, 5.321, 17.767], [7.301, 7.242, 22.105], [1.737, 3.508, 21.322], [5.598, 7.265, 23.324], [0.317, 3.432, 22.91], [2.158, 8.208, 17.334], [9.871, 5.193, 17.805], [5.002, 1.459, 18.979], [5.379, 3.467, 19.34], [1.392, 5.547, 18.536], [8.626, 1.245, 20.665], [5.344, 3.83, 16.171], [9.894, 9.022, 22.726], [2.731, 6.438, 19.879], [10.156, 4.066, 16.01], [8.405, 3.283, 16.756], [9.886, 9.078, 19.242], [8.36, 8.0, 23.498], [8.646, 6.125, 20.96], [9.51, 5.052, 22.485], [6.026, 1.899, 21.498], [3.235, 9.26, 18.723], [3.05, 2.059, 21.849], [5.23, 5.339, 21.076], [7.279, 6.714, 13.284], [2.665, 4.965, 22.328], [3.314, -0.059, 23.09], [8.818, 8.956, 21.016], [6.721, 3.821, 21.343], [7.56, 10.202, 16.548], [3.525, 9.186, 20.782], [6.325, 0.046, 19.429], [10.593, 6.712, 22.971], [4.509, 8.879, 22.56], [8.679, 1.225, 16.876], [5.96, 4.209, 14.203], [4.967, 3.599, 23.405], [5.827, -0.04, 23.051], [8.354, 3.239, 22.389], [8.252, 8.077, 18.486], [10.611, 7.183, 19.286], [6.737, 3.824, 17.845], [6.833, 8.073, 15.496], [9.721, 1.744, 22.267], [0.445, 2.263, 16.594], [0.542, 0.294, 22.878], [3.712, -0.044, 12.324], [4.957, 1.358, 15.854], [7.163, 0.059, 21.425], [3.289, 3.913, 16.302], [9.804, 0.379, 18.211], [3.212, 7.292, 22.786], [2.023, 0.163, 21.357], [1.889, 7.422, 14.817], [1.629, 6.77, 21.579], [6.134, 8.713, 21.157], [0.743, 1.751, 20.714], [0.425, 5.106, 20.902], [1.171, 8.738, 21.694], [6.421, 1.831, 17.444], [1.112, 6.533, 10.682], [4.734, 7.879, 18.652], [9.445, 4.798, 13.002], [6.396, 8.918, 17.72], [3.302, 2.211, 15.063], [10.253, 3.06, 14.117], [4.818, 4.019, 12.65], [4.549, 10.335, 17.474], [1.328, 1.614, 18.539], [10.259, 8.42, 16.179], [7.958, 4.219, 14.164], [8.855, 8.809, 13.22], [8.307, 2.058, 13.623], [1.448, 4.706, 16.686], [8.684, 9.1, 15.173], [2.93, 4.054, 12.36], [5.028, 8.163, 13.365], [1.706, 10.038, 15.402], [1.274, 1.429, 14.656], [6.227, 10.06, 12.128]]}, "run_times": ["melt and quench of 2 cells with the learned potential PET-MAD, 64 runs (164 atoms): 2,068 to 5,318 s each on 4 vCPUs (AMD EPYC, Intel Xeon).", "r²SCAN relaxation, 128 runs (164 atoms): 130 to 958 s each on 16 vCPUs (AMD EPYC, Intel Xeon).", "HSE06 single point, 4 runs (164 atoms): 495 to 709 s each on 16 vCPUs (AMD EPYC)."]}